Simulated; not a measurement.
{"material": "amorphous Hf₇₅Ti₂₅ oxide", "nominal_atomic_percent": {"Hf": 25.0, "O": 66.67, "Ti": 8.33}, "how_its_cells_were_made": "The learned potential PET-MAD-S 1.6 cooled 6 melts of about 100 atoms (starting temperature 4100 to 4400 K) at 90 to 96 K/ps, with its pressure corrected to DFT's, to 45% of their starting temperature, and then to 300 K in a few ps. VASP, in r²SCAN+rVV10 without spin, then relaxed each glass's atoms and volume at 0 K. Springs kept the hot anions from pairing. So fast a quench leaves more disorder than a real glass has, and the composition may really crystallise or unmix.", "cell": "Number 4 of 6. One cell's values scatter about the glass's.", "atoms_in_the_cell": {"Hf": 25, "O": 66, "Ti": 8}, "structure": {"method": "A learned potential's quench, last relaxed in r²SCAN+rVV10 by our DFT code.", "cubic_cell_side_angstrom": 10.591, "positions_angstrom": {"Hf": [[10.19, 9.63, 3.99], [10.2, 5.42, 10.45], [4.67, 5.83, 6.94], [9.94, 1.85, 1.62], [10.02, 3.04, 5.23], [9.91, 8.08, 7.35], [7.75, 7.81, 1.24], [1.99, 10.02, 1.67], [5.27, 10.39, 0.24], [2.36, 7.15, 4.11], [8.11, 5.3, 6.45], [6.49, 5.3, 10.17], [8.91, 2.72, 9.01], [1.59, 2.63, 9.86], [4.35, 9.98, 6.11], [0.93, 0.31, 7.47], [1.97, 4.05, 3.02], [5.3, 5.81, 2.77], [7.4, 0.8, 3.67], [6.27, 8.35, 8.37], [2.95, 5.43, 10.45], [4.85, 2.68, 8.62], [2.54, 2.49, 6.04], [1.38, 5.64, 7.31], [9.62, 6.41, 3.59]], "O": [[6.06, 8.87, 1.55], [10.46, 9.67, 8.8], [8.2, 2.74, 2.38], [10.18, 3.32, 0.14], [5.49, 1.09, 7.11], [3.67, 8.66, 4.74], [1.95, 4.01, 1.05], [9.18, 0.33, 2.67], [3.29, 0.82, 5.39], [0.27, 2.86, 3.25], [3.32, 3.23, 4.25], [0.42, 7.8, 4.29], [8.25, 9.93, 4.83], [2.79, 6.21, 5.89], [4.42, 7.92, 7.35], [1.31, 6.61, 0.22], [10.56, 9.61, 6.13], [6.76, 10.11, 9.49], [9.49, 6.23, 1.57], [3.35, 3.63, 9.65], [0.37, 8.82, 1.6], [7.0, 5.87, 1.63], [3.29, 5.69, 3.02], [0.66, 1.56, 5.91], [4.55, 8.84, 9.63], [8.39, 4.75, 9.56], [8.58, 8.17, 3.09], [6.32, 1.01, 1.79], [9.13, 3.57, 7.07], [2.5, 1.87, 8.0], [3.98, 10.44, 1.87], [4.14, 3.66, 6.7], [5.79, 10.07, 4.1], [2.03, 9.13, 10.18], [1.31, 7.7, 7.78], [8.46, 1.82, 5.15], [6.91, 7.25, 9.96], [0.16, 1.8, 8.68], [5.88, 7.55, 3.65], [8.94, 4.79, 4.62], [8.94, 9.02, 0.16], [6.28, 9.07, 6.35], [6.12, 3.35, 0.12], [5.29, 5.43, 4.95], [3.11, 6.22, 8.56], [9.88, 7.07, 9.37], [6.71, 3.78, 6.17], [5.54, 3.82, 2.96], [8.47, 0.94, 7.8], [0.87, 5.58, 3.58], [3.02, 8.23, 2.44], [1.01, 4.57, 9.04], [10.03, 6.07, 6.94], [8.78, 1.21, 10.48], [5.31, 4.85, 8.65], [1.23, 10.54, 3.4], [2.76, 9.85, 7.51], [8.4, 7.21, 5.43], [6.04, 1.94, 4.69], [4.39, 1.25, 9.92], [6.91, 2.69, 8.43], [6.63, 6.49, 7.27], [4.66, 5.82, 0.73], [1.21, 1.2, 0.79], [1.14, 4.06, 5.98], [8.22, 8.79, 8.01]], "Ti": [[8.6, 10.28, 9.31], [7.12, 8.48, 4.86], [2.97, 8.34, 8.6], [4.68, 9.05, 2.99], [6.51, 2.8, 1.74], [5.21, 3.53, 4.91], [0.31, 8.34, 10.43], [7.14, 1.88, 6.71]]}}, "density": {"method": "The volume that VASP's r²SCAN+rVV10 gave after the learned potential's quench.", "known_error": "It was 4% from the measured density (root mean square) in 45 oxide glasses and dense films.", "g_per_cm3": 8.25}, "thermal_conductivity": {"method": "Calculated by the harmonic theory of Allen and Feldman, in r²SCAN+rVV10 without spin, by our plane-wave PAW DFT code. That relaxed the cell's atoms again at its volume, to 0.003 eV/Å, and found its force constants by perturbation theory, at 500 eV and Γ. They were interpolated to 4×4×4 wavevectors, with the long-ranged forces of the Born charges. A mode's diffusivity sums its couplings to the others by the heat flux, and we gave that sum's delta function a Gaussian's standard deviation of 1.2 meV, which is four spacings of the lower half of the modes. The modes have Bose–Einstein statistics, and the structure is frozen at every temperature. Anharmonicity, the long free paths of sound waves, any electrons' heat and a film's interfaces are left out.", "known_error": "It usually reads low, and it failed its check on films. For about 55 bulk oxide glasses at room temperature, it gave a median 0.8 of the measured value, and 0.65 to 1.1 for eight in ten. About a quarter of those were measured as diffusivities, which we multiplied by our own heat capacities. For 19 oxide and nitride films the median was 0.8 too, but that range was 0.5 to 1.6, and it predicted the changes between one laboratory's films no better than assuming none. In–Zn and In–Ga–Zn oxides read 0.45 to 0.75, and no oxide of Hf or Zr could be checked. Other temperatures are nearly unchecked, and the cold values can be much lower still, as Si₃N₄'s was at 100 K.", "at_300_k_w_per_m_k": 0.9, "along_x_y_and_z_at_300_k_w_per_m_k": [0.958, 0.9, 0.844], "by_temperature_w_per_m_k": {"100 K": 0.424, "150 K": 0.599, "200 K": 0.733, "250 K": 0.83, "300 K": 0.9, "400 K": 0.989, "500 K": 1.04, "600 K": 1.07}}, "dielectric_response": {"method": "Perturbation theory in r²SCAN+rVV10 by our DFT code, on a shifted 2×2×2 mesh, with the ions' part from the harmonic modes at Γ. One soft mode can dominate that part in a cell.", "known_error": "These weren't themselves checked against measurements. In 356 oxide cells both constants were a median 2% above those of a method in VASP, whose static constant erred by about 25% against measured oxides. That one was 1.6 to 1.8 times too high for five of nine films with much La or Zr, and only 0.4 to 0.6 of the four highest measured constants, those of Nb₂O₅, SrTa₂O₆, LaLuO₃ and a bismuth borate.", "electronic_dielectric_constant": 4.71, "static_dielectric_constant": 22.7, "mean_born_charges_e": {"Hf": 5.22, "O": -2.57, "Ti": 4.88}}, "run_times": ["r²SCAN+rVV10 relaxation, perturbation theory with a field and Allen–Feldman sums in our DFT code (99 atoms): 870 s on 16 vCPUs (AMD EPYC)."]}